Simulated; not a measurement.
{"formula": "K2TeI6", "space_group": "P2_1/c", "property": "point defect", "of": {"defect": "Sr on K's site"}, "method": {"name": "HSE06 supercell at one k-point, with the atoms held where r²SCAN+rVV10 left them after a search in PBEsol, and corrected for its size", "program": "VASP 6.6.1, with our DFT code for the band gap and the permittivities, and pydefect 0.10.1 for the correction"}, "notes": ["Charges from +1 to −1 were calculated, in a supercell of 54 atoms whose images lie 11.4 Å apart. There, at one mean-value k-point, away from Γ, VASP relaxed eleven defect structures with PBEsol, and then, with r²SCAN+rVV10, the best at each charge that the defect held. A relaxation stops, often at its first step in the second functional, once it is predicted to gain under 4 meV more in the first or 8 meV in the second, and that gain is counted. One that runs out of steps may have up to 50 meV left. The size correction (after Kumagai and Oba) uses a static permittivity of 8.2 to 8.8 by axis.", "Only the nearest neighbours are listed, so longer bonds may be left out.", "The remaining notes are on the crystal's structure and ground state.", "The gap of a halide in r²SCAN+rVV10 is typically 25 to 35% too narrow, by our tests.", "With spin–orbit coupling a gap in r²SCAN+rVV10 is usually too narrow, so it needn't be nearer the real one than the gap without."], "caution": "Some of these results are doubtful; see the notes after them.", "structure": {"cell": {"a": 7.889, "b": 8.269, "c": 13.759, "beta": 124.45}, "sites": [["K", "4e", 0.2818, 0.0854, 0.7532], ["Te", "2a", 0, 0, 0], ["I", "4e", 0.1636, 0.0047, 0.2533], ["I", "4e", 0.2307, 0.6976, 0.0382], ["I", "4e", 0.3529, 0.1968, 0.0466]], "relaxed_in": "r²SCAN+rVV10", "starting_structure": "a calculated one from the Materials Project"}, "values": {"host_band_gap_eV": 2.17, "stable_charges": null, "transition_levels": [{"charges": "+1/0", "above_valence_band_eV": null, "below_conduction_band_eV": null}, {"charges": "0/-1", "above_valence_band_eV": null, "below_conduction_band_eV": null}]}, "ground_state": {"method": "r²SCAN+rVV10", "program": "our DFT code", "energy_above_hull_meV_per_atom": 0, "magnetic_order": "none"}, "notes_on_the_results": {"notes": ["VASP then ran HSE06 on four of the defect's structures and on the perfect cell, with the atoms held. Those are the states that were stable in r²SCAN or might become so, and the hybrid hasn't tested any other charge. The valence-band top is the perfect cell's highest level, moved by r²SCAN's step from its k-point to the true top, and the gap of 2.2 eV is HSE06's by our DFT code. These values leave out spin–orbit coupling, which narrows the ground state's gap by 0.24 eV.", "As the Fermi level rises through the gap, the defect's charge seems to go from +1 to 0, then −1. (+1/0) isn't settled: at a charge of 0, the study in r²SCAN, with self-interaction taken out, traps its electron, and the hybrid binds it less than that study does, and by under 0.6 eV if at all, on a structure from that study. Whatever that state's energy, the charges +1 and −1 cross 1.89 eV above the valence-band top and 0.28 eV below the conduction-band bottom, so the donor level is at least that deep. (0/−1) isn't settled: at a charge of 0, the study in r²SCAN, with self-interaction taken out, traps its electron, and the hybrid binds it less than that study does, and by under 0.6 eV if at all, on a structure from that study. The charge of −1 may not be stable at all, since the state at a charge of 0 may lie lower.", "Counting from the valence-band top, the study from r²SCAN+rVV10's energies, in the same gap, has (+1/0) at 1.39 eV. That study's energy at a charge of 0 isn't plain r²SCAN's, whose self-interaction tends to spread a carrier. The trapped electron's energy is taken from its orbital, as calculated in the same structure without that carrier.", "At a charge of +1, it has 8 I at 3.39 to 3.76 Å, where K had 8 I at 3.52 to 3.86 Å. At a charge of −1, it has 8 I at 3.17 to 3.99 Å, where K had 8 I at 3.52 to 3.86 Å, and lies 0.4 Å off the site, and 2 I atoms have moved 0.8 Å towards the defect's site.", "With self-interaction taken out, the study in r²SCAN traps an electron 0.78 eV from the conduction-band bottom, at a charge of 0. Methods can differ by half an eV or more on such a carrier, even on one structure.", "At a charge of −1 at least one starting structure didn't settle, or rearranged the whole cell, and is left out. At a charge of −1 the extra electrons spread widely from each of the search's usual starting structures that settled in PBEsol, whose conduction band lies too low. So four distorted starting structures were relaxed again at a k-point where that band lies 0.20 eV higher. The lowest structure that kept those electrons localised was relaxed in r²SCAN+rVV10 at the usual k-point, and kept them there too.", "These further numbers aren't settled. A state at a charge of 0 isn't counted, since a carrier is bound less than in r²SCAN with its self-interaction taken out. If it is counted, then by HSE06's own states, at +1, 0 and −1, (+1/0) lies 0.34 eV below the conduction-band bottom, and (0/−1) lies 0.22 eV below the conduction-band bottom.", "No starting structure put a second electron into the first one's distortion, so a state with two may lie lower than any here, which would deepen its level or add one.", "The remaining notes are on the crystal's structure and ground state.", "Only estimates put some other structures of this formula higher, so one may still be lower. They rest partly on a stored DFT result in our DFT code's r²SCAN, shifted by a fit to the scale of our DFT code's r²SCAN+rVV10, and partly on a structure that a learned potential relaxed, and DFT didn't.", "The ground state's band edges weren't searched for again with spin–orbit coupling, so its gap with that may be too wide."], "on_the_method": {"known_error": "Twenty donors' levels were 0.13 eV from measured ones on average, but the eight deeper than 0.1 eV were 0.3 off and the worst 1.2."}}, "run_times": {"this_property": ["Our DFT code, r²SCAN single point (18 atoms, 18 k-points): 20 s on 4 vCPUs (AMD EPYC).", "Our DFT code, r²SCAN single point (18 atoms, 60 k-points): 16 s on 16 vCPUs (AMD EPYC).", "Our DFT code, r²SCAN single point with band energies, 6 runs (18 atoms): from 9 s (36 k-points, bands at 4 k-points) to 25 s (18 k-points, bands at 56 k-points) on 16 vCPUs (AMD EPYC), summing to 86 s.", "Our DFT code, HSE06 single point with band energies (18 atoms, 18 k-points, bands at 4 k-points): 3.4 min on 32 vCPUs (AMD EPYC).", "Our DFT code, r²SCAN DFPT Γ-point phonons, permittivity and Born charges with their ground state (18 atoms, 24 k-points, further k-points of its own for the field's response): 3.5 min on 16 vCPUs (Intel Xeon).", "pydefect, finite-size charge corrections, 21 runs: 2 to 4 s each on 4 vCPUs, summing to 58 s.", "Its runs, timed or not, include those on the perfect crystal, and the semilocal search for the defect's structures."]}}